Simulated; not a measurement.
{"formula": "Mg2FeO2(BO3)", "space_group": "Pbam", "property": "altermagnetism and spin splitting", "method": {"name": "r²SCAN+U (U = 2.5 eV on Fe)", "program": "dft", "known_error": "Its classing of a given order agreed with a second analysis for all 137 antiferromagnets in our tests, so it is as sure as the calculated order and structure."}, "notes": ["The remaining notes are on the crystal's structure and ground state.", "In our tests on oxides, the gap in r²SCAN with a U missed measured ones by 0.5 eV on average, and was about as often too wide as too narrow.", "r²SCAN+U can choose the wrong magnetic order, or give one to a crystal that really has none."], "values": {"is_altermagnet": false, "largest_spin_moment_within_a_sphere_μB": 3.98, "best_other_order_less_best_altermagnet_meV_per_magnetic_atom": -0.5}, "structure": {"cell": {"a": 9.265, "b": 12.317, "c": 3.007}, "sites": [["Mg", "2a", 0, 0, 0], ["Mg", "2d", 0, 0.5, 0.5], ["Mg", "4g", 0.0019, 0.282, 0], ["Fe", "4h", 0.239, 0.1161, 0.5], ["B", "4h", 0.2261, 0.8601, 0.5], ["O", "4g", 0.107, 0.1432, 0], ["O", "4g", 0.1169, 0.5766, 0], ["O", "4h", 0.1257, 0.3576, 0.5], ["O", "4h", 0.1491, 0.7632, 0.5], ["O", "4h", 0.1491, 0.9566, 0.5]], "relaxed_in": "r²SCAN+U (U = 2.5 eV on Fe)", "starting_structure": "a calculated one from the Materials Project"}, "ground_state": {"method": "r²SCAN+U", "program": "dft", "energy_above_hull_meV_per_atom": 0, "magnetic_order": "antiferromagnetic"}, "notes_on_the_results": {"notes": ["In the calculated order, spins are parallel out to 3.01 Å, and opposed in all of the Fe–Fe pairs at 5.27 Å and in all at 5.62 Å. The real crystal's pattern can be another.", "It isn't an altermagnet, since an inversion takes one spin's atoms to the other's, which makes the two spins' bands the same at every k-point. Of the orders that were searched, the best altermagnet lies 0.5 meV per Fe higher. That compares the best order of each sort on the structure and k-points of the search's rougher runs, and so leaves out what each gains by relaxing."]}}